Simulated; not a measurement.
{"formula": "BaAg2SnTeSe3", "space_group": "P1", "property": "surface energy and band edges", "of": {"face": "(-1 1 1)", "terminations": ["Se, with Se at 0.10 Å and AgSn at 1.46 Å beneath it as cut", "TeSe, with BaAg at 1.44 Å beneath it as cut"]}, "method": {"name": "r²SCAN+rVV10 on a slab, with HSE06 for the band edges that are marked so", "program": "dft", "known_error": "In our tests on ten faces, ionisation energies were on average 0.4 eV off in HSE06 and 0.8 in r²SCAN, and up to 1.1 and 1.7 too low (MgO), and seven faces' affinities 0.3 and 0.4 eV off on average, and up to 0.9 and 1.2; the surface energy is untested."}, "notes": ["The cut breaks 4.7 Ag–Se (2.55 to 2.62 Å), 4.7 Ba–Se (3.42 to 3.44 Å), 1.6 Ag–Te (2.69 Å) and 1.6 Ba–Te (3.53 Å) bonds per nm², for the two new faces together.", "The slab's two sides differ, so its energy and stress are their means, and any pair of numbers is in the order of the terminations.", "The slab is bare and stoichiometric. A learned potential (PET-OMat) chose its cut and starting positions, from which r²SCAN+rVV10 relaxed it, with its middle held. A reconstruction may have been missed.", "The values leave out spin–orbit coupling.", "The remaining notes are on the crystal's structure and ground state.", "r²SCAN+rVV10 puts Cu's and Ag's filled d levels too high, so such a compound's gap is typically 0.6 to 1.1 eV too narrow, and can close."], "caution": "Some of these results are doubtful; see the notes after them.", "values": {"mean_surface_energy_J_per_m2": 0.46, "ionisation_energy_eV": [4.62, 4.55], "electron_affinity_eV": [4.23, 4.16], "ionisation_energy_hse06_eV": [4.89, 4.82], "electron_affinity_hse06_eV": [4.03, 3.96], "mean_tensile_surface_stress_averaged_over_directions_N_per_m": 1.2, "outer_atoms_move_out_from_slab_middle_A": [{"Se": -0.05}, {"Te": 0.21, "Se": -0.09}]}, "structure": {"cell": {"a": 6.677, "b": 6.653, "c": 6.817, "alpha": 114.74, "beta": 111.59, "gamma": 101.14}, "sites": [["Ag", "1a", 0, 0, 0], ["Ag", "1a", 0.3322, 0.3687, -0.0003], ["Ba", "1a", 0.6723, 0.1804, 0.4763], ["Sn", "1a", 0.1966, 0.7089, 0.5165], ["Te", "1a", 0.8056, 0.3228, 0.0826], ["Se", "1a", 0.1681, 0.0848, 0.5194], ["Se", "1a", 0.2069, 0.7188, 0.8975], ["Se", "1a", 0.554, 0.6612, 0.4856]], "relaxed_in": "r²SCAN+rVV10", "starting_structure": "a calculated one from the Open Quantum Materials Database", "slab": {"atoms": 40, "thickness_A": 18.1, "surface_cell": {"a": 7.59, "b": 8.47, "gamma": 90.2}}}, "ground_state": {"method": "r²SCAN+rVV10", "program": "dft", "energy_above_hull_meV_per_atom": 27, "magnetic_order": "none"}, "notes_on_the_results": {"notes": ["Relaxing moves Ag atoms by up to 1.5 Å, so the values are of a face that has rearranged, and may no longer end as it was cut."]}, "run_times": {"this_property": ["The learned potential PET-OMat, first guess at the structure, which DFT may not use (8 atoms): 8 s on 4 vCPUs (Intel Xeon).", "The learned potential PET-OMat, screening and relaxations of candidate slabs, 6 runs (at most 128 atoms): from 54 s (1 face) to 2.6 min (13 faces) on 16 vCPUs, summing to 8.0 min.", "r²SCAN+rVV10 single point, 27 runs: from 9 s (8 atoms, 128 k-points) to 5.5 min (64 atoms, 32 k-points, cell with vacuum) on 16 vCPUs, summing to 39 min.", "r²SCAN+rVV10 relaxation in a fixed cell, 4 runs (cell with vacuum): from 34 s (24 atoms, 9 k-points, 6 steps) to 14 min (64 atoms, 8 k-points, 12 steps) on 16 vCPUs, summing to 18 min.", "r²SCAN+rVV10 single point with band energies, 2 runs (cell with vacuum): 2.1 min (40 atoms, 16 k-points, bands at 20 k-points) and 5.1 min (64 atoms, 15 k-points, bands at 17 k-points) on 16 vCPUs (Intel Xeon).", "r²SCAN+rVV10 single point with band energies, 2 runs (8 atoms, bands at 1 k-point): 20 s (4×4×4 k-mesh) and 27 s (100 k-points) on 4 vCPUs (Intel Xeon).", "HSE06 single point with band energies (8 atoms, 4×4×4 k-mesh, bands at 2 k-points): 41 s on 16 vCPUs (AMD EPYC).", "HSE06 single point, 3 runs: from 27 s (8 atoms, 4×4×4 k-mesh) to 8.6 min (48 atoms, 6 k-points, cell with vacuum) on 16 vCPUs (AMD EPYC), summing to 10 min.", "Together these used 22 vCPU-hours.", "These runs were for 8 cuts of its faces together."]}}